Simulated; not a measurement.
{"formula": "Lu4N2S3", "space_group": "C2/m", "property": "relaxed structure and formation energy", "method": {"name": "r²SCAN", "program": "dft", "known_error": "On compounds other than oxides and halides in our tests, it missed measured formation enthalpies by 0.06 eV per atom and volumes by 1.6% on average. Its competing phases and elements may have used any of our builds. Put on one zero, their energies agreed within 0.13 meV per atom in nine of ten, but about one magnetic run in fifty ended in another state."}, "notes": ["A learned potential took the relaxation's first steps, and DFT finished it. No distortion of lower symmetry was looked for, except any that an order of spins or orbitals brings, so the crystal may be unstable against one.", "The hull is built from a list of measured and predicted phases of these elements, in the same method. Most of those were relaxed by a learned potential and then loosely by DFT, which in a few left the potential's cell as it was.", "A label such as Lu1 counts that element's sites, in the structure's order.", "The formation energy is relative to hcp Lu (ferromagnetic in r²SCAN, unlike the real metal; the moments lower that metal by about 25 meV per Lu atom), N₂ molecules and orthorhombic S₈.", "The gap in r²SCAN is typically 20 to 30% too narrow, by our tests."], "values": {"formation_energy_eV_per_atom": -2.196, "energy_above_hull_meV_per_atom": 15, "cohesive_energy_eV_per_atom": 6.17, "band_gap_eV": 1.72, "gap_is_direct": false, "least_direct_gap_eV": 1.77, "density_g_per_cm3": 7.73, "volume_Å3_per_atom": 19.67, "magnetic_order": "none", "dimensions_of_bonding": 3, "is_polar": false, "nearest_neighbours_Å": {"Lu–N": 2.1, "Lu–S": 2.65}, "neighbours": {"Lu1": "3 N (1 at 2.17 and 2 at 2.26 Å) and 3 S (1 at 2.81 and 2 at 2.84 Å)", "Lu2": "1 N at 2.10 Å and 5 S (2 at 2.65, 2 at 2.73 and 1 at 2.98 Å) [LuNS₅ octahedron, uneven bonds, angles 82 to 106°]", "N": "4 Lu (1 at 2.10, 1 at 2.17 and 2 at 2.26 Å)", "S1": "6 Lu (4 at 2.73 and 2 at 2.81 Å)", "S2": "5 Lu (2 at 2.65, 2 at 2.84 and 1 at 2.98 Å)"}, "shortest_distances_of_other_pairs_Å": {"Lu–Lu": 3.25}, "lowest_mixture_of_other_formulas": [{"formula": "Lu2S3", "space_group": "Fddd", "share_of_atoms": 0.556, "formation_energy_eV_per_atom": -2.325, "structure_is_by_analogy": true}, {"formula": "LuN", "space_group": "Fm-3m", "share_of_atoms": 0.444, "formation_energy_eV_per_atom": -2.068, "structure_is_from": "the Materials Project"}], "energy_above_that_mixture_meV_per_atom": 15}, "structure": {"cell": {"a": 12.566, "b": 3.72, "c": 9.575, "beta": 127.72}, "sites": [["Lu", "4i", 0.237, 0, 0.3508], ["Lu", "4i", 0.4365, 0, 0.1471], ["N", "4i", 0.3586, 0, 0.6368], ["S", "2a", 0, 0, 0], ["S", "4i", 0.1753, 0, 0.784]], "relaxed_in": "r²SCAN", "before_relaxation": {"source": "a guess, made by putting other elements into another crystal's structure, and relaxing or resizing it with learned potentials", "space_group": "C2/m", "cell": {"a": 12.564, "b": 3.719, "c": 9.608, "beta": 128.12}, "sites": [["Lu", "4i", 0.2373, 0, 0.3529], ["Lu", "4i", 0.4346, 0, 0.1441], ["N", "4i", 0.3594, 0, 0.6374], ["S", "2a", 0, 0, 0], ["S", "4i", 0.1744, 0, 0.7818]]}}, "notes_on_the_results": {"notes": ["Through its 3 N and 3 S, Lu1 shares edges with 9 Lu, and corners with 4 Lu (Lu–N/S–Lu 137 to 180°). Through its 1 N and 5 S, Lu2 shares edges with 10 Lu, and corners with 5 Lu (Lu–N/S–Lu 137 to 180°).", "Learned potentials relaxed some other structures of this formula and put them higher, and DFT didn't calculate them, so one may still be lower. The nearest are in space groups Pnnm and C2/c, and are estimated to lie about 50 and 55 meV per atom higher.", "The relaxed crystal is itself among the listed phases, one built by analogy with a form of Y₄N₂S₃.", "No moments survive from a start with parallel spins.", "The band gap is indirect, from the zone-boundary point k = (1, 0, −0.5) to a point near k = (0.8, 0, 0.12). The least direct gap lies at the zone-boundary point k = (1, 0, −0.5). Here k is in the reciprocal axes of the conventional cell."]}, "run_times": {"relaxation_and_ground_state": ["The learned potential PET-MAD, first guess at the structure, which DFT may not use (9 atoms): 10 s on 4 vCPUs (AMD EPYC).", "r²SCAN single point, 2 runs (9 atoms): 18 s (48 k-points, spin-polarised) and 20 s (225 k-points) on 4 vCPUs (Intel Xeon).", "r²SCAN relaxation (9 atoms, 48 k-points, 6 steps): 19 s on 4 vCPUs (Intel Xeon).", "r²SCAN single point with band energies, 2 runs (9 atoms, 48 k-points): 19 s (bands at 39 k-points) and 49 s (bands at 116 k-points) on 4 vCPUs (Intel Xeon).", "Together these used 9.0 vCPU-minutes."]}}